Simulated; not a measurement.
{"formula": "MnCl6F2", "space_group": "C2/m", "property": "Bader charges", "method": {"name": "r²SCAN+rVV10, with Bader's analysis of the density", "program": "our DFT code", "known_error": "In our tests on over 100 crystals, our DFT code's and VASP's mean charges of an element differed by 0.01 e in the median, and by about 0.3 e at most, in perchlorates, where our DFT code's match a calculation with all the electrons."}, "notes": ["Sites are numbered by element in the order of the structure's list, and are given only where an element's atoms differ by 0.05 e or more.", "A Bader charge is not an oxidation state: in a salt it's usually smaller, and in an alloy it also counts how the atoms share the space.", "Our own script averages the atoms' charges, and gives any maximum of the density on a bond between two like atoms of a non-metal or metalloid to those atoms.", "Electrons between the atoms, as in an electride, count as an atom's unless the density has a maximum there.", "The remaining notes are on the crystal's structure and ground state.", "Without a U, r²SCAN+rVV10 can turn an insulating oxide or halide with moments into a metal.", "r²SCAN+rVV10 can give a metal moments that are too large, or that the real one lacks, and can choose the wrong order."], "caution": "The crystal's structure or ground state is in some doubt; see the notes after the results.", "structure": {"cell": {"a": 8.298, "b": 15.589, "c": 3.197, "beta": 111.04}, "sites": [["Mn", "2a", 0, 0, 0], ["Cl", "4g", 0, 0.1456, 0], ["Cl", "8j", 0.1296, 0.3469, 0.6268], ["F", "4i", 0.1568, 0, 0.7086]], "relaxed_in": "r²SCAN+rVV10", "starting_structure": "a calculated one from the Alexandria database"}, "values": {"mean_charges_e": {"Mn": 1.86, "Cl": -0.08, "F": -0.69}, "charges_of_unlike_sites_e": {"Cl1": -0.4, "Cl2": 0.08}, "mean_basin_volumes_Å3": {"Mn": 8.5, "Cl": 24.8, "F": 14.3}}, "ground_state": {"method": "r²SCAN+rVV10", "program": "our DFT code", "energy_above_hull_meV_per_atom": 106, "magnetic_order": "ferromagnetic", "kind_of_order_is_decided_in_this_method": false}, "notes_on_the_results": {"notes": ["The basins leave out 4% of the cell, where the density is under 0.001 electrons per bohr³.", "The remaining notes are on the crystal's structure and ground state.", "The crystal's relaxation began in space group P-1 with 9 atoms in the primitive cell, and ended within 0.03 Å of the higher symmetry of space group C2/m.", "The magnetic order is undecided, since the lowest states are too close to rank with confidence."]}, "run_times": {"this_property": ["Our DFT code, r²SCAN+rVV10 single point with Bader charges (9 atoms, 504 k-points, spin-polarised): 1.8 min on 16 vCPUs (Intel Xeon)."]}}